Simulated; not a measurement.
{"formula": "Ti5Ge4", "space_group": "P4_12_12", "property": "electric field gradients and quadrupole couplings", "method": {"name": "r²SCAN", "program": "dft", "known_error": "In our tests on 74 crystals, 83 quadrupole couplings of various elements lay typically 10% from the measured ones, and within 25% four times in five, though small ones can be far off."}, "notes": ["The gradients are for atoms at rest. Vzz is the tensor's principal value of largest size. A coupling is the size of eQVzz/h, for the isotope's tabulated quadrupole moment Q (Stone, IAEA, INDC(NDS)-0833, 2021). A site's number counts its element's sites in the structure's order."], "caution": "Some of these results are doubtful; see the notes after them.", "structure": {"cell": {"a": 6.822, "c": 12.369}, "sites": [["Ti", "4a", 0.1683, 0.1683, 0], ["Ti", "8b", 0.005, 0.342, 0.2219], ["Ti", "8b", 0.0039, 0.8434, 0.1215], ["Ge", "8b", 0.0354, 0.3017, 0.8168], ["Ge", "8b", 0.1384, 0.8, 0.9183]], "relaxed_in": "r²SCAN", "starting_structure": "a guess, made by putting other elements into another crystal's structure, and relaxing or resizing it with learned potentials"}, "values": {"sites": {"Ti1": {"Vzz_1e21_V_per_m2": 1.81, "asymmetry": 0.0, "Vzz_axis": "at 88° to its shortest bond (to Ge)", "isotope": "49Ti", "quadrupole_coupling_size_MHz": 10.8, "highest_NQR_line_MHz": 2.31}, "Ti2": {"Vzz_1e21_V_per_m2": 1.86, "asymmetry": 0.44, "Vzz_axis": "at 76° to its shortest bond (to Ge)", "isotope": "49Ti", "quadrupole_coupling_size_MHz": 11.1, "highest_NQR_line_MHz": 2.33}, "Ti3": {"Vzz_1e21_V_per_m2": 1.94, "asymmetry": 0.69, "Vzz_axis": "at 84° to its shortest bond (to Ge)", "isotope": "49Ti", "quadrupole_coupling_size_MHz": 11.6, "highest_NQR_line_MHz": 2.36}, "Ge1": {"Vzz_1e21_V_per_m2": 8.71, "asymmetry": 0.77, "isotope": "73Ge", "quadrupole_coupling_size_MHz": 41.3, "highest_NQR_line_MHz": 6.53}, "Ge2": {"Vzz_1e21_V_per_m2": -8.83, "asymmetry": 0.58, "isotope": "73Ge", "quadrupole_coupling_size_MHz": 41.8, "highest_NQR_line_MHz": 6.78}}}, "ground_state": {"method": "r²SCAN", "program": "dft", "energy_above_hull_meV_per_atom": 0, "magnetic_order": "none"}, "notes_on_the_results": {"notes": ["At Ge1 and Ge2, a coarser mesh of k-points may change the gradient by up to a quarter, or by 0.04 × 10²¹ V/m² where it is small."]}, "run_times": {"this_property": ["r²SCAN single point with electric field gradients, 2 runs (36 atoms): 33 s (192 k-points) and 38 s (100 k-points) on 16 vCPUs (AMD EPYC)."]}}